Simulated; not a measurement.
{"formula": "Sr2CuO2F2", "space_group": "I4/mmm", "property": "dielectric response", "method": {"name": "PBEsol+U (U = 7 eV on Cu) perturbation theory, at 0 K, in its magnetic order and averaged over that order's domains", "program": "dft", "known_error": "In our tests of PBEsol on magnetic insulators, nearly all with a U, the electronic permittivity was typically 17% above the measured one (17 crystals, whose mean errors ran from 5 to 40%), and the static one typically 15% off, mostly too high, and at worst by about 43% (19, many measured at room temperature)."}, "notes": ["The indices and the reflectance, at normal incidence, hold well below the gap and above the vibrations, and the polarisability is by Clausius and Mossotti's relation. A single permittivity is a mean over directions, and the single index and the reflectance follow from the mean electronic permittivity. The principal indices are listed lowest first, and the birefringence is their spread.", "Tensors have x along a and y in the plane of a and b, and a Born tensor is that of the atom at its site's listed position, with a row for each direction of the field.", "The listed frequencies are harmonic, at Γ and transverse, with each degenerate set given once. Stability away from Γ wasn't calculated.", "The remaining notes are on the crystal's structure and ground state.", "r²SCAN can choose the wrong magnetic order, or give one to a crystal that really has none."], "caution": "Some of these results are doubtful; see the notes after them.", "structure": {"cell": {"a": 3.957, "c": 12.812}, "sites": [["Sr", "4e", 0, 0, 0.3658], ["Cu", "2a", 0, 0, 0], ["O", "4c", 0, 0.5, 0], ["F", "4d", 0, 0.5, 0.25]], "relaxed_in": "r²SCAN", "starting_structure": "a calculated one from the Materials Project"}, "values": {"static_permittivity": 12.2, "electronic_permittivity": 5.91, "ionic_permittivity": 6.29, "refractive_index": 2.43, "principal_refractive_indices": [1.718, 2.718, 2.718], "birefringence": 1.0, "reflectance_below_the_gap": 0.174, "electronic_polarisability_Å3_per_formula_unit": 14.7, "static_permittivity_tensor": [[13.8, 0, 0], [0, 13.8, 0], [0, 0, 9.1]], "electronic_permittivity_tensor": [[7.39, 0, 0], [0, 7.39, 0], [0, 0, 2.95]], "born_charges_e": [{"site": "Sr", "mean": 2.45, "tensor": [[2.32, 0, 0], [0, 2.32, 0], [0, 0, 2.71]]}, {"site": "Cu", "mean": 2.03, "tensor": [[2.93, 0, 0], [0, 2.93, 0], [0, 0, 0.22]]}, {"site": "O", "mean": -2.13, "tensor": [[-1.57, 0, 0], [0, -3.57, 0], [0, 0, -1.26]]}, {"site": "F", "mean": -1.33, "tensor": [[-1.22, 0, 0], [0, -1.22, 0], [0, 0, -1.55]]}], "infrared_active_frequencies_cm-1": [136, 142, 225, 234, 304, 369, 480], "permittivity_that_each_adds": [0.27, 0.16, 1.87, 1.77, 1.13, 0.0, 1.08], "other_optical_frequencies_cm-1": [122, 226, 227, 235, 310], "highest_polar_longitudinal_frequency_cm-1": 541}, "ground_state": {"method": "r²SCAN", "program": "dft", "energy_above_hull_meV_per_atom": 22, "magnetic_order": "antiferromagnetic"}, "notes_on_the_results": {"notes": ["In r²SCAN the gap is under 0.3 eV, so the crystal was relaxed again in PBEsol+U, with a U of 7 eV on Cu. These results are for that crystal, and the structure that is given is the one from which it began. The new cell is 1.2% smaller, and its gap on the k-mesh is 0.29 eV.", "The k-mesh may be coarse for the vibrations. It wasn't refined further, since a small error in their forces would change the static permittivity by under 4%.", "The least direct gap is only 1.13 eV in PBEsol+U, whose gaps are usually too narrow, so the electronic permittivity and the figures that grow with it may be too large. In our tests r²SCAN's ε∞ was 7% above measurement in GaAs, but 29% in Cu₂O, whose band edge has d states.", "Of the 6.29 that the ions add to the mean permittivity, 1.87 comes from the vibration at 225 cm⁻¹ (kinetic energy 74% F and 24% Sr), 1.77 from that at 234 cm⁻¹ (51% F, 26% O and 18% Sr) and 1.13 from that at 304 cm⁻¹ (87% O and 12% Cu). The lowest vibration that adds 0.1 or more is at 136 cm⁻¹ (72% Cu and 26% Sr), and adds 0.27. The polar vibrations' mean frequency, weighted by what each adds and taken over inverse squares, is 241 cm⁻¹.", "The lowest optical vibration's kinetic energy is 97% Sr, and the highest one's 88% O and 12% Cu.", "With so narrow a gap the electronic permittivity can be far off.", "The structure's symmetry forbids piezoelectricity.", "A separate calculation in HSE06, on the structure that is given, gave a mean electronic permittivity of 3.51. HSE06 was usually the nearer to measurement in our tests on magnets, so this record's electronic permittivity and indices may be too high by more than its known error says. But with so narrow a gap HSE06's can be far off too.", "The remaining notes are on the crystal's structure and ground state.", "Without a U, the gap in r²SCAN of a compound with moments on an open d shell can be several times too narrow."]}, "run_times": {"this_property": ["PBEsol+U single point, 6 runs (14 atoms, spin-polarised): from 10 s (48 k-points) to 36 s (256 k-points) on 4 vCPUs (Intel Xeon), summing to 1.8 min.", "PBEsol+U search for the lowest filling of the orbitals, 2 runs (14 atoms, 3×3×3 k-mesh, spin-polarised, light settings): 8 to 15 s each on 4 vCPUs (Intel Xeon).", "PBEsol+U relaxation (14 atoms, 120 k-points, spin-polarised, 6 steps): 14 s on 16 vCPUs (Intel Xeon).", "PBEsol+U single point with band energies, 3 runs (14 atoms, 200 k-points, spin-polarised): from 14 s (bands at 49 k-points) to 29 s (bands at 128 k-points) on 16 vCPUs, summing to 64 s.", "PBEsol+U DFPT Γ-point phonons, permittivity and Born charges with their ground state (14 atoms, 120 k-points, 7×7×7 k-mesh for the density and further k-points of its own for the field's response, spin-polarised): 3.3 min on 16 vCPUs (Intel Xeon).", "Together these used 83 vCPU-minutes."]}}